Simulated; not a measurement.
{"material": "monolayer PtTe₂ on Pt(111)", "family": "contacts to monolayer semiconductors", "design": {"channel": "1T-PtTe2", "contact": "Pt", "face": null}, "system": "monolayer PtTe₂ on Pt(111)", "channel": "PtTe₂", "contact": "Pt", "contact_structure": "fcc", "contact_face": "(111)", "method": "One unstrained sheet on a slab of the contact, relaxed in r²SCAN+rVV10 by our DFT code, with 0.1 eV of Gaussian smearing, from a structure that the learned potential PET-MAD had chosen and relaxed. The free sheet's HSE06 band edges, with spin–orbit shifts from r²SCAN in VASP, are placed by the electrostatic potential at the sheet's innermost atoms. The values are the cells' weighted mean.", "check_against_measurements": {"summary": "Against published spectra of 18 monolayers on clean conductors (such as those of Bruix et al.), hole barriers were 0.20 eV off (root mean square, and 0.64 at worst), and the change from one channel to another 0.13 eV off, while three monolayer transistors' electron barriers (Xing et al. and Liu et al.) were 0.16 to 0.63 eV under the calculated ones. The change from one contact to another is much less sure: in those spectra it was 0.23 eV off, no better than predicting no change (0.20), and in devices, mostly of thicker flakes that were calculated as one sheet, it was 0.34 eV off against 0.42, a gain that rests on one laboratory's series, with only 5 of 14 large calculated changes measured at half their size or more. One more measured contact gave no result, as its relaxation didn't settle. A later comparison, with one spectrum each of MoSSe, WSSe, PtTe₂, phosphorene, arsenene and PbI₂ (such as that of Sakano et al.), was worse: their hole barriers were 0.38 eV off (0.73 for phosphorene), and a change of channel 0.41 eV, against 0.73 for predicting none. Beyond those, only the dichalcogenides of Mo and W, PtSe₂, InSe and GaSe were compared. The other properties, the metallic compounds and most of the other contacts weren't.", "properties": {"electron barrier": {"bar": "missed, with an error of 0.23 eV in a change of contact in spectra, against 0.20 for predicting no change, though it met the bar in devices and, over all the spectra, for a change of channel", "least_change_taken_as_resolved": "0.45 eV"}, "hole barrier": {"bar": "missed, with an error of 0.23 eV in a change of contact in spectra, against 0.20 for predicting no change, though it met the bar in devices and, over all the spectra, for a change of channel", "least_change_taken_as_resolved": "0.45 eV"}}, "failed": {"a barrier's change between two contacts, against spectra": "an error in a change of 0.23 eV, against a bar of 0.40 and 0.20 for predicting no change, though it beat that against devices"}}, "limits": "This is an ideal, clean and static contact to an undoped sheet, unlike a metal that is evaporated straight onto one. The free sheet's edges are moved rigidly, which leaves out the contact's screening of the gap and the mixing of their states. Barriers read from transistors can be far lower. Only pure Fe, Co and Ni have spin, and no charge density wave is looked for, though a contact's free top layer can relax into one. The sheet can shift one thin slab's work function by up to about 0.3 eV.", "caution": "Some of these results are doubtful; see the notes after them.", "definitions": "The electron barrier is the sheet's conduction edge less the Fermi level, and the hole barrier the Fermi level less its valence edge. The spacing is between the two facing planes of atoms. The work of separation parts the two without letting either relax.", "free_sheet": {"structure": "1T", "lattice_A": [3.959, 3.959], "ionisation_energy_eV": 4.578, "electron_affinity_eV": 3.926}, "values": {"electron_barrier_eV": 0.994, "hole_barrier_eV": -0.343, "work_function_of_slab_underside_eV": 5.901, "vacuum_level_change_on_adding_sheet_eV": -1.163, "rigid_work_of_separation_J_per_m2": 1.757, "spacing_between_outer_planes_A": 2.4}, "cells": [{"contact_thickness": "4 planes", "contact_strains": [-0.0183, -0.0183], "area_A2": 122.14, "weight": 0.5, "values": {"electron_barrier_eV": 1.006, "hole_barrier_eV": -0.355, "work_function_of_slab_underside_eV": 5.915, "vacuum_level_change_on_adding_sheet_eV": -1.168, "rigid_work_of_separation_J_per_m2": 1.714, "spacing_between_outer_planes_A": 2.419}, "largest_force_eV_per_A": 0.009, "structure_from_learned_potential": {"cell_A": [[11.876, 0.0, 0.0], [-5.938, 10.285, 0.0], [0.0, 0.0, 26.436]], "symbols": ["Te", "Pt", "Te", "Te", "Pt", "Te", "Te", "Pt", "Te", "Te", "Pt", "Te", "Te", "Pt", "Te", "Te", "Pt", "Te", "Te", "Pt", "Te", "Te", "Pt", "Te", "Te", "Pt", "Te", "Pt", "Pt", "Pt", "Pt", "Pt", "Pt", "Pt", "Pt", "Pt", "Pt", "Pt", "Pt", "Pt", "Pt", "Pt", "Pt", "Pt", "Pt", "Pt", "Pt", "Pt", "Pt", "Pt", "Pt", "Pt", "Pt", "Pt", "Pt", "Pt", "Pt", "Pt", "Pt", "Pt", "Pt", "Pt", "Pt", "Pt", "Pt", "Pt", "Pt", "Pt", "Pt", "Pt", "Pt", "Pt", "Pt", "Pt", "Pt", "Pt", "Pt", "Pt", "Pt", "Pt", "Pt", "Pt", "Pt", "Pt", "Pt", "Pt", "Pt", "Pt", "Pt", "Pt", "Pt", "Pt", "Pt", "Pt", "Pt", "Pt", "Pt", "Pt", "Pt", "Pt", "Pt", "Pt", "Pt"], "positions_A": [[0.757, 9.682, 19.436], [0.724, 11.981, 18.004], [2.655, 10.795, 16.552], [-1.268, 13.111, 19.434], [-1.232, 15.402, 17.984], [0.754, 14.304, 16.57], [-3.199, 16.528, 19.4], [-3.21, 18.796, 17.987], [-1.239, 17.67, 16.403], [4.689, 9.65, 19.406], [4.653, 11.95, 17.985], [6.608, 10.793, 16.578], [2.719, 13.13, 19.397], [2.729, 15.421, 17.98], [4.701, 14.241, 16.41], [0.723, 16.544, 19.402], [0.719, 18.812, 17.986], [2.731, 17.73, 16.553], [8.658, 9.646, 19.436], [8.635, 11.934, 18.001], [10.634, 10.809, 16.665], [6.646, 13.09, 19.396], [6.704, 15.349, 17.98], [8.712, 14.193, 16.542], [4.719, 16.5, 19.395], [4.724, 18.803, 18.002], [6.729, 17.62, 16.578], [-3.424, 9.186, 14.122], [-3.123, 6.498, 14.112], [-0.914, 8.128, 14.058], [1.261, 9.766, 14.124], [-0.63, 5.413, 14.108], [1.56, 7.046, 14.105], [3.757, 8.668, 14.1], [-0.311, 2.713, 14.108], [1.875, 4.332, 14.11], [4.055, 5.958, 14.1], [6.253, 7.572, 14.1], [0.01, -0.0, 14.104], [2.182, 1.603, 14.061], [4.352, 3.247, 14.13], [6.559, 4.867, 14.102], [4.69, 0.542, 14.108], [6.86, 2.185, 14.062], [9.069, 3.788, 14.106], [9.376, 1.083, 14.116], [1.563, 0.18, 11.718], [-4.063, 7.759, 11.718], [-1.875, 9.383, 11.718], [6.25, 0.722, 11.718], [-1.563, 6.676, 11.718], [0.625, 8.3, 11.718], [2.813, 9.924, 11.718], [-1.25, 3.97, 11.718], [0.938, 5.593, 11.718], [3.125, 7.217, 11.718], [5.313, 8.841, 11.718], [10.938, 1.263, 11.718], [1.25, 2.887, 11.718], [3.438, 4.511, 11.718], [5.625, 6.135, 11.718], [3.75, 1.804, 11.718], [5.938, 3.428, 11.718], [8.126, 5.052, 11.718], [8.438, 2.346, 11.718], [0.625, 1.444, 9.375], [-5.0, 9.022, 9.375], [3.125, 0.361, 9.375], [5.313, 1.985, 9.375], [-2.5, 7.939, 9.375], [-0.312, 9.563, 9.375], [7.813, 0.902, 9.375], [-2.188, 5.233, 9.375], [0.0, 6.856, 9.375], [2.188, 8.48, 9.375], [4.375, 10.104, 9.375], [10.001, 2.526, 9.375], [0.312, 4.15, 9.375], [2.5, 5.774, 9.375], [4.688, 7.398, 9.375], [2.813, 3.067, 9.375], [5.0, 4.691, 9.375], [7.188, 6.315, 9.375], [7.5, 3.609, 9.375], [-0.312, 2.706, 7.0], [0.0, 0.0, 7.0], [2.188, 1.624, 7.0], [4.375, 3.248, 7.0], [-3.438, 9.202, 7.0], [4.688, 0.541, 7.0], [6.875, 2.165, 7.0], [-3.125, 6.496, 7.0], [-0.938, 8.12, 7.0], [1.25, 9.743, 7.0], [9.376, 1.083, 7.0], [9.063, 3.789, 7.0], [-0.625, 5.413, 7.0], [1.563, 7.037, 7.0], [3.75, 8.661, 7.0], [1.875, 4.33, 7.0], [4.063, 5.954, 7.0], [6.25, 7.578, 7.0], [6.563, 4.872, 7.0]]}, "structure_after_dft": {"cell_A": [[11.876, 0.0, 0.0], [-5.938, 10.285, 0.0], [0.0, 0.0, 26.436]], "symbols": ["Te", "Pt", "Te", "Te", "Pt", "Te", "Te", "Pt", "Te", "Te", "Pt", "Te", "Te", "Pt", "Te", "Te", "Pt", "Te", "Te", "Pt", "Te", "Te", "Pt", "Te", "Te", "Pt", "Te", "Pt", "Pt", "Pt", "Pt", "Pt", "Pt", "Pt", "Pt", "Pt", "Pt", "Pt", "Pt", "Pt", "Pt", "Pt", "Pt", "Pt", "Pt", "Pt", "Pt", "Pt", "Pt", "Pt", "Pt", "Pt", "Pt", "Pt", "Pt", "Pt", "Pt", "Pt", "Pt", "Pt", "Pt", "Pt", "Pt", "Pt", "Pt", "Pt", "Pt", "Pt", "Pt", "Pt", "Pt", "Pt", "Pt", "Pt", "Pt", "Pt", "Pt", "Pt", "Pt", "Pt", "Pt", "Pt", "Pt", "Pt", "Pt", "Pt", "Pt", "Pt", "Pt", "Pt", "Pt", "Pt", "Pt", "Pt", "Pt", "Pt", "Pt", "Pt", "Pt", "Pt", "Pt", "Pt", "Pt"], "positions_A": [[0.741, 9.666, 19.353], [0.729, 11.971, 17.935], [2.666, 10.786, 16.507], [-1.259, 13.096, 19.351], [-1.24, 15.393, 17.924], [0.738, 14.283, 16.523], [-3.208, 16.526, 19.341], [-3.214, 18.79, 17.927], [-1.248, 17.663, 16.398], [4.689, 9.644, 19.342], [4.662, 11.941, 17.918], [6.621, 10.781, 16.531], [2.717, 13.098, 19.33], [2.72, 15.4, 17.918], [4.693, 14.233, 16.406], [0.716, 16.526, 19.341], [0.713, 18.799, 17.928], [2.715, 17.703, 16.514], [8.651, 9.652, 19.353], [8.629, 11.935, 17.933], [10.628, 10.805, 16.615], [6.659, 13.093, 19.329], [6.691, 15.355, 17.918], [8.689, 14.207, 16.505], [4.694, 16.508, 19.33], [4.712, 18.793, 17.934], [6.714, 17.63, 16.531], [-3.426, 9.187, 14.11], [-3.124, 6.51, 14.072], [-0.914, 8.116, 14.063], [1.259, 9.762, 14.112], [-0.639, 5.41, 14.098], [1.558, 7.044, 14.069], [3.767, 8.668, 14.094], [-0.308, 2.72, 14.096], [1.885, 4.325, 14.072], [4.049, 5.966, 14.092], [6.248, 7.562, 14.093], [0.009, 0.001, 14.069], [2.173, 1.606, 14.064], [4.356, 3.246, 14.113], [6.56, 4.867, 14.069], [4.688, 0.542, 14.072], [6.867, 2.19, 14.069], [9.074, 3.78, 14.097], [9.365, 1.078, 14.073], [1.563, 0.18, 11.719], [-4.063, 7.759, 11.719], [-1.875, 9.383, 11.719], [6.25, 0.722, 11.719], [-1.563, 6.676, 11.719], [0.625, 8.3, 11.719], [2.813, 9.924, 11.719], [-1.25, 3.97, 11.719], [0.938, 5.593, 11.719], [3.125, 7.217, 11.719], [5.313, 8.841, 11.719], [10.938, 1.263, 11.719], [1.25, 2.887, 11.719], [3.438, 4.511, 11.719], [5.625, 6.135, 11.719], [3.75, 1.804, 11.719], [5.938, 3.428, 11.719], [8.126, 5.052, 11.719], [8.438, 2.346, 11.719], [0.625, 1.444, 9.396], [-5.0, 9.022, 9.396], [3.125, 0.361, 9.396], [5.313, 1.985, 9.396], [-2.5, 7.939, 9.396], [-0.312, 9.563, 9.396], [7.813, 0.902, 9.396], [-2.188, 5.233, 9.396], [0.0, 6.856, 9.396], [2.188, 8.48, 9.396], [4.375, 10.104, 9.396], [10.001, 2.526, 9.396], [0.312, 4.15, 9.396], [2.5, 5.774, 9.396], [4.688, 7.398, 9.396], [2.813, 3.067, 9.396], [5.0, 4.691, 9.396], [7.188, 6.315, 9.396], [7.5, 3.609, 9.396], [-0.312, 2.706, 7.052], [0.0, 0.0, 7.052], [2.188, 1.624, 7.052], [4.375, 3.248, 7.052], [-3.438, 9.202, 7.052], [4.688, 0.541, 7.052], [6.875, 2.165, 7.052], [-3.125, 6.496, 7.052], [-0.938, 8.12, 7.052], [1.25, 9.743, 7.052], [9.376, 1.083, 7.052], [9.063, 3.789, 7.052], [-0.625, 5.413, 7.052], [1.563, 7.037, 7.052], [3.75, 8.661, 7.052], [1.875, 4.33, 7.052], [4.063, 5.954, 7.052], [6.25, 7.578, 7.052], [6.563, 4.872, 7.052]]}}, {"contact_thickness": "5 planes", "contact_strains": [-0.0183, -0.0183], "area_A2": 122.14, "weight": 0.5, "values": {"electron_barrier_eV": 0.982, "hole_barrier_eV": -0.331, "work_function_of_slab_underside_eV": 5.887, "vacuum_level_change_on_adding_sheet_eV": -1.157, "rigid_work_of_separation_J_per_m2": 1.8, "spacing_between_outer_planes_A": 2.38}, "largest_force_eV_per_A": 0.013, "structure_from_learned_potential": {"cell_A": [[11.876, 0.0, 0.0], [-5.938, 10.285, 0.0], [0.0, 0.0, 28.792]], "symbols": ["Te", "Pt", "Te", "Te", "Pt", "Te", "Te", "Pt", "Te", "Te", "Pt", "Te", "Te", "Pt", "Te", "Te", "Pt", "Te", "Te", "Pt", "Te", "Te", "Pt", "Te", "Te", "Pt", "Te", "Pt", "Pt", "Pt", "Pt", "Pt", "Pt", "Pt", "Pt", "Pt", "Pt", "Pt", "Pt", "Pt", "Pt", "Pt", "Pt", "Pt", "Pt", "Pt", "Pt", "Pt", "Pt", "Pt", "Pt", "Pt", "Pt", "Pt", "Pt", "Pt", "Pt", "Pt", "Pt", "Pt", "Pt", "Pt", "Pt", "Pt", "Pt", "Pt", "Pt", "Pt", "Pt", "Pt", "Pt", "Pt", "Pt", "Pt", "Pt", "Pt", "Pt", "Pt", "Pt", "Pt", "Pt", "Pt", "Pt", "Pt", "Pt", "Pt", "Pt", "Pt", "Pt", "Pt", "Pt", "Pt", "Pt", "Pt", "Pt", "Pt", "Pt", "Pt", "Pt", "Pt", "Pt", "Pt", "Pt", "Pt", "Pt", "Pt", "Pt", "Pt", "Pt", "Pt", "Pt", "Pt", "Pt", "Pt", "Pt", "Pt", "Pt", "Pt", "Pt", "Pt", "Pt", "Pt"], "positions_A": [[0.759, 9.683, 21.791], [0.726, 11.982, 20.359], [2.655, 10.794, 18.906], [-1.267, 13.112, 21.789], [-1.231, 15.402, 20.338], [0.755, 14.304, 18.926], [-3.198, 16.529, 21.755], [-3.209, 18.796, 20.341], [-1.236, 17.669, 18.756], [4.69, 9.65, 21.759], [4.654, 11.949, 20.338], [6.611, 10.793, 18.932], [2.72, 13.13, 21.751], [2.731, 15.421, 20.335], [4.701, 14.24, 18.765], [0.724, 16.543, 21.757], [0.72, 18.812, 20.341], [2.732, 17.731, 18.907], [8.659, 9.644, 21.792], [8.637, 11.934, 20.357], [10.634, 10.81, 19.02], [6.647, 13.09, 21.749], [6.705, 15.35, 20.334], [8.714, 14.193, 18.896], [4.721, 16.501, 21.749], [4.725, 18.804, 20.357], [6.729, 17.622, 18.933], [-3.424, 9.185, 16.48], [-3.123, 6.497, 16.467], [-0.914, 8.127, 16.412], [1.261, 9.765, 16.481], [-0.63, 5.412, 16.463], [1.559, 7.046, 16.46], [3.757, 8.667, 16.455], [-0.311, 2.712, 16.465], [1.874, 4.332, 16.465], [4.054, 5.957, 16.453], [6.253, 7.571, 16.455], [0.009, -0.001, 16.459], [2.181, 1.602, 16.416], [4.351, 3.246, 16.488], [6.558, 4.866, 16.458], [4.689, 0.541, 16.464], [6.86, 2.184, 16.417], [9.068, 3.786, 16.462], [9.375, 1.082, 16.47], [1.563, 0.18, 14.068], [-4.063, 7.759, 14.068], [-1.875, 9.383, 14.068], [6.25, 0.722, 14.068], [-1.563, 6.676, 14.068], [0.625, 8.3, 14.068], [2.813, 9.924, 14.068], [-1.25, 3.97, 14.068], [0.938, 5.593, 14.068], [3.125, 7.217, 14.068], [5.313, 8.841, 14.068], [10.938, 1.263, 14.068], [1.25, 2.887, 14.068], [3.438, 4.511, 14.068], [5.625, 6.135, 14.068], [3.75, 1.804, 14.068], [5.938, 3.428, 14.068], [8.126, 5.052, 14.068], [8.438, 2.346, 14.068], [0.625, 1.444, 11.72], [-5.0, 9.022, 11.72], [3.125, 0.361, 11.72], [5.313, 1.985, 11.72], [-2.5, 7.939, 11.72], [-0.312, 9.563, 11.72], [7.813, 0.902, 11.72], [-2.188, 5.233, 11.72], [0.0, 6.856, 11.72], [2.188, 8.48, 11.72], [4.375, 10.104, 11.72], [10.001, 2.526, 11.72], [0.312, 4.15, 11.72], [2.5, 5.774, 11.72], [4.688, 7.398, 11.72], [2.813, 3.067, 11.72], [5.0, 4.691, 11.72], [7.188, 6.315, 11.72], [7.5, 3.609, 11.72], [-0.312, 2.706, 9.379], [0.0, 0.0, 9.379], [2.188, 1.624, 9.379], [4.375, 3.248, 9.379], [-3.438, 9.202, 9.379], [4.688, 0.541, 9.379], [6.875, 2.165, 9.379], [-3.125, 6.496, 9.379], [-0.938, 8.12, 9.379], [1.25, 9.743, 9.379], [9.376, 1.083, 9.379], [9.063, 3.789, 9.379], [-0.625, 5.413, 9.379], [1.563, 7.037, 9.379], [3.75, 8.661, 9.379], [1.875, 4.33, 9.379], [4.063, 5.954, 9.379], [6.25, 7.578, 9.379], [6.563, 4.872, 9.379], [-1.25, 3.97, 7.0], [10.938, 1.263, 7.0], [1.25, 2.887, 7.0], [3.438, 4.511, 7.0], [1.563, 0.18, 7.0], [3.75, 1.804, 7.0], [5.938, 3.428, 7.0], [-4.063, 7.759, 7.0], [-1.875, 9.383, 7.0], [6.25, 0.722, 7.0], [8.438, 2.346, 7.0], [8.126, 5.052, 7.0], [-1.563, 6.676, 7.0], [0.625, 8.3, 7.0], [2.813, 9.924, 7.0], [0.938, 5.593, 7.0], [3.125, 7.217, 7.0], [5.313, 8.841, 7.0], [5.625, 6.135, 7.0]]}, "structure_after_dft": {"cell_A": [[11.876, 0.0, 0.0], [-5.938, 10.285, 0.0], [0.0, 0.0, 28.792]], "symbols": ["Te", "Pt", "Te", "Te", "Pt", "Te", "Te", "Pt", "Te", "Te", "Pt", "Te", "Te", "Pt", "Te", "Te", "Pt", "Te", "Te", "Pt", "Te", "Te", "Pt", "Te", "Te", "Pt", "Te", "Pt", "Pt", "Pt", "Pt", "Pt", "Pt", "Pt", "Pt", "Pt", "Pt", "Pt", "Pt", "Pt", "Pt", "Pt", "Pt", "Pt", "Pt", "Pt", "Pt", "Pt", "Pt", "Pt", "Pt", "Pt", "Pt", "Pt", "Pt", "Pt", "Pt", "Pt", "Pt", "Pt", "Pt", "Pt", "Pt", "Pt", "Pt", "Pt", "Pt", "Pt", "Pt", "Pt", "Pt", "Pt", "Pt", "Pt", "Pt", "Pt", "Pt", "Pt", "Pt", "Pt", "Pt", "Pt", "Pt", "Pt", "Pt", "Pt", "Pt", "Pt", "Pt", "Pt", "Pt", "Pt", "Pt", "Pt", "Pt", "Pt", "Pt", "Pt", "Pt", "Pt", "Pt", "Pt", "Pt", "Pt", "Pt", "Pt", "Pt", "Pt", "Pt", "Pt", "Pt", "Pt", "Pt", "Pt", "Pt", "Pt", "Pt", "Pt", "Pt", "Pt", "Pt", "Pt"], "positions_A": [[0.744, 9.661, 21.668], [0.731, 11.969, 20.246], [2.651, 10.774, 18.814], [-1.253, 13.102, 21.666], [-1.228, 15.394, 20.222], [0.749, 14.274, 18.831], [-3.201, 16.52, 21.638], [-3.218, 18.78, 20.227], [-1.247, 17.664, 18.705], [4.682, 9.642, 21.64], [4.656, 11.94, 20.216], [6.627, 10.795, 18.84], [2.718, 13.099, 21.633], [2.724, 15.409, 20.215], [4.695, 14.235, 18.72], [0.72, 16.534, 21.638], [0.708, 18.808, 20.228], [2.714, 17.727, 18.82], [8.647, 9.653, 21.668], [8.634, 11.936, 20.244], [10.63, 10.806, 18.94], [6.662, 13.093, 21.633], [6.698, 15.349, 20.216], [8.71, 14.198, 18.811], [4.696, 16.509, 21.634], [4.711, 18.795, 20.244], [6.702, 17.628, 18.84], [-3.423, 9.185, 16.474], [-3.12, 6.503, 16.41], [-0.91, 8.118, 16.428], [1.26, 9.766, 16.475], [-0.636, 5.411, 16.449], [1.564, 7.044, 16.407], [3.763, 8.67, 16.44], [-0.309, 2.718, 16.445], [1.879, 4.325, 16.411], [4.049, 5.961, 16.437], [6.252, 7.564, 16.438], [0.005, -0.004, 16.407], [2.171, 1.602, 16.43], [4.353, 3.245, 16.475], [6.558, 4.872, 16.406], [4.688, 0.542, 16.412], [6.864, 2.193, 16.435], [9.072, 3.782, 16.447], [9.368, 1.084, 16.412], [1.563, 0.18, 14.06], [-4.063, 7.759, 14.06], [-1.875, 9.383, 14.06], [6.25, 0.722, 14.06], [-1.563, 6.676, 14.06], [0.625, 8.3, 14.06], [2.813, 9.924, 14.06], [-1.25, 3.97, 14.06], [0.938, 5.593, 14.06], [3.125, 7.217, 14.06], [5.313, 8.841, 14.06], [10.938, 1.263, 14.06], [1.25, 2.887, 14.06], [3.438, 4.511, 14.06], [5.625, 6.135, 14.06], [3.75, 1.804, 14.06], [5.938, 3.428, 14.06], [8.126, 5.052, 14.06], [8.438, 2.346, 14.06], [0.625, 1.444, 11.74], [-5.0, 9.022, 11.74], [3.125, 0.361, 11.74], [5.313, 1.985, 11.74], [-2.5, 7.939, 11.74], [-0.312, 9.563, 11.74], [7.813, 0.902, 11.74], [-2.188, 5.233, 11.74], [0.0, 6.856, 11.74], [2.188, 8.48, 11.74], [4.375, 10.104, 11.74], [10.001, 2.526, 11.74], [0.312, 4.15, 11.74], [2.5, 5.774, 11.74], [4.688, 7.398, 11.74], [2.813, 3.067, 11.74], [5.0, 4.691, 11.74], [7.188, 6.315, 11.74], [7.5, 3.609, 11.74], [-0.312, 2.706, 9.424], [0.0, 0.0, 9.424], [2.188, 1.624, 9.424], [4.375, 3.248, 9.424], [-3.438, 9.202, 9.424], [4.688, 0.541, 9.424], [6.875, 2.165, 9.424], [-3.125, 6.496, 9.424], [-0.938, 8.12, 9.424], [1.25, 9.743, 9.424], [9.376, 1.083, 9.424], [9.063, 3.789, 9.424], [-0.625, 5.413, 9.424], [1.563, 7.037, 9.424], [3.75, 8.661, 9.424], [1.875, 4.33, 9.424], [4.063, 5.954, 9.424], [6.25, 7.578, 9.424], [6.563, 4.872, 9.424], [-1.25, 3.97, 7.081], [10.938, 1.263, 7.081], [1.25, 2.887, 7.081], [3.438, 4.511, 7.081], [1.563, 0.18, 7.081], [3.75, 1.804, 7.081], [5.938, 3.428, 7.081], [-4.063, 7.759, 7.081], [-1.875, 9.383, 7.081], [6.25, 0.722, 7.081], [8.438, 2.346, 7.081], [8.126, 5.052, 7.081], [-1.563, 6.676, 7.081], [0.625, 8.3, 7.081], [2.813, 9.924, 7.081], [0.938, 5.593, 7.081], [3.125, 7.217, 7.081], [5.313, 8.841, 7.081], [5.625, 6.135, 7.081]]}}], "notes_on_the_results": {"notes": ["in the slab's own method the sheet's valence edge lies at +0.01 eV from the Fermi level, so with 0.1 eV of smearing holes enter that band and hold the Fermi level there; the hole barrier uses HSE06's edge with its spin–orbit shift, which lies at +0.33 eV from that one", "a negative hole barrier means that there is none, and its size is overstated, by up to 0.33 eV, since in the slab's own method, which has no spin–orbit coupling, that band begins to fill so much later", "the sheet is chemically bound, by over 1 J/m², so mixed states may lie in its gap, and the barriers only say where the free sheet's edges would lie"]}, "run_times": ["starting structure from the learned potential PET-MAD, 2 runs (103 to 122 atoms): 59 to 67 s each on 16 vCPUs (AMD EPYC).", "r²SCAN+rVV10 relaxation in our DFT code, 2 runs (103 to 122 atoms): 704 to 762 s each on 60 vCPUs (AMD EPYC, Intel Xeon).", "r²SCAN+rVV10 single point in our DFT code, 2 runs (103 to 122 atoms): 188 to 264 s each on 60 vCPUs (AMD EPYC).", "r²SCAN+rVV10 single points on the whole and its two parts in our DFT code (103 atoms): 149 s on 60 vCPUs (AMD EPYC).", "r²SCAN+rVV10 single points on the whole and its two parts in our DFT code (122 atoms): 482 s on 60 vCPUs (AMD EPYC)."]}